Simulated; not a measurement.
{"formula": "AuSbAs2", "space_group": "R3m", "property": "Mössbauer parameters", "of": {"nucleus": "121Sb"}, "method": {"name": "r²SCAN", "program": "dft", "known_error": "In our tests its isomer shifts missed 16 measured ones by 0.5 mm/s on average, and its quadrupole couplings missed 83 measured ones of various elements, three of them Sb's, by 10% in the median."}, "notes": ["The parameters are for atoms at rest. Velocities are for the γ ray of 37.13 keV. The coupling is eQVzz, for the ground level's tabulated quadrupole moment Q of −543 mb (Stone, IAEA, INDC(NDS)-0833, 2021).", "The isomer shift is against InSb, from the density at the nucleus by a straight line that is fitted to the measured shifts of 16 sites. In our tests that line put InSb itself at +0.47 mm/s, and not at zero. How well it ranks similar crystals hasn't been tested.", "Spin–orbit coupling is left out, which can move the gradients at and beside Au and Sb. In our tests it moved some heavy elements' by next to nothing, and Bi's in Bi₂Se₃ by over half."], "values": {"sites": {"Sb": {"isomer_shift_mm_per_s": -2.25, "quadrupole_coupling_mm_per_s": 1.37, "Vzz_1e21_V_per_m2": -3.12, "asymmetry": 0, "Vzz_axis": "along c"}}}, "structure": {"cell": {"a": 3.895, "c": 19.647}, "sites": [["Au", "3a", 0, 0, 0], ["Sb", "3a", 0, 0, 0.2469], ["As", "3a", 0, 0, 0.49], ["As", "3a", 0, 0, 0.7438]], "relaxed_in": "r²SCAN", "starting_structure": "a calculated one from the Alexandria database"}, "ground_state": {"method": "r²SCAN", "program": "dft", "energy_above_hull_meV_per_atom": 126, "magnetic_order": "none"}, "notes_on_the_results": {"notes": ["By Löwdin's projections, Sb's valence shell holds 1.79 s and 3.18 p electrons, of which the p orbital along the axis of Vzz holds 1.08 electrons, and the two across it 1.05 each on average. These counts move charge from anions to cations, so they compare only between sites with like neighbours, and to about 0.03 electron. In our tests an imbalance of under 0.2 electron followed the gradient poorly. In a few test crystals an s electron was worth about −19 mm/s of shift, and a p electron +1.", "The remaining notes are on the crystal's structure and ground state.", "Another structure of this formula, one from Alexandria in space group C2/m, lies 91 meV per atom below the crystal."]}, "run_times": {"this_property": ["r²SCAN single point with electric field gradients, 2 runs (4 atoms): 16 s (5,324 k-points) and 48 s (13,500 k-points) on 16 vCPUs (Intel Xeon).", "r²SCAN single point (4 atoms, 2,916 k-points): 79 s on 4 vCPUs (Intel Xeon).", "Together these used 22 vCPU-minutes."]}}